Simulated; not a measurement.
{"formula": "Tl2AgMoCl6", "space_group": "R-3m", "property": "Bader charges", "method": {"name": "r²SCAN+U+rVV10 (U = 2.7 eV on Mo), with Bader's analysis of the density", "program": "our DFT code", "known_error": "In our tests on over 100 crystals, our DFT code's and VASP's mean charges of an element differed by 0.01 e in the median, and by about 0.3 e at most, in perchlorates, where our DFT code's match a calculation with all the electrons."}, "notes": ["A Bader charge is not an oxidation state: in a salt it's usually smaller, and in an alloy it also counts how the atoms share the space.", "Our own script averages the atoms' charges, and gives any maximum of the density on a bond between two like atoms of a non-metal or metalloid to those atoms.", "The values leave out spin–orbit coupling.", "The remaining notes are on the crystal's structure and ground state.", "r²SCAN+U+rVV10 can choose the wrong magnetic order, or give one to a crystal that really has none."], "caution": "The crystal's structure or ground state is in some doubt; see the notes after the results.", "values": {"mean_charges_e": {"Tl": 0.8, "Ag": 0.65, "Mo": 1.72, "Cl": -0.66}, "mean_basin_volumes_Å3": {"Tl": 33.1, "Ag": 18.0, "Mo": 13.6, "Cl": 28.2}}, "structure": {"cell": {"a": 7.046, "c": 37.309}, "sites": [["Tl", "6c", 0, 0, 0.1335], ["Tl", "6c", 0, 0, 0.3021], ["Ag", "6c", 0, 0, 0.4152], ["Mo", "3a", 0, 0, 0], ["Mo", "3b", 0, 0, 0.5], ["Cl", "18h", 0.1644, 0.8356, 0.0379], ["Cl", "18h", 0.1678, 0.8322, 0.4626]], "relaxed_in": "r²SCAN+U+rVV10 (U = 2.7 eV on Mo)", "starting_structure": "a calculated one from the Alexandria database"}, "ground_state": {"method": "r²SCAN+U+rVV10", "program": "our DFT code", "energy_above_hull_meV_per_atom": 10, "magnetic_order": "antiferromagnetic"}, "notes_on_the_results": {"notes": ["The remaining notes are on the crystal's structure and ground state.", "The gap in r²SCAN+U+rVV10 may be too narrow, but a U on Mo or W can also open a gap in a crystal that is really a metal."]}, "run_times": {"this_property": ["Our DFT code, r²SCAN+U+rVV10 single point with Bader charges (40 atoms, 50 k-points, spin-polarised): 2.6 min on 16 vCPUs (Intel Xeon)."]}}